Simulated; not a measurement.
{"step": "MoO2I2* → MoOI2* + O*", "face": "Mo(110)", "about": "Part of a network of reactions for the thermal atomic layer deposition of Mo on itself. The slab was cut from the crystal at rev-vdW-DF2's lattice (a = 3.149 Å), and is 6.7 Å thick, with its lowest 50% of atoms held. In rev-vdW-DF2's tests of this slab with Cl, CO and an adatom, a finer k-mesh than the energies' moved an energy of adsorption by up to 0.03 eV (1.5%), a wider cell (where the site was the same) by 0.02 eV (0.8%), and more held layers by 0.02 eV (0.9%), where the percentages are of those energies' mean size. ", "method": "Plane-wave PAW DFT in our DFT code. rev-vdW-DF2 made the structures and vibrations, from starts that learned potentials proposed, and r²SCAN+rVV10, optB88-vdW and RPBE are single points on those structures. optB88-vdW is close kin to rev-vdW-DF2, so their agreement shows little, and RPBE has no dispersion, so it binds large fragments too weakly. A star marks what is adsorbed. Each fragment is alone in its cell on a clean face, where a film that grows is crowded and rough. Energies are electronic, with no zero-point energy unless they say so. The slab is Mo64, with its lowest 32 atoms held, in a cell of 1.12 nm² by 22.5 Å, with a dipole correction. Its k-mesh is 2×2 shifted for structures and 3×3 for energies, which are extrapolated from a Gaussian smearing of 0.2 eV. Each energy had a search for lower electronic states. rev-vdW-DF2's also tested for a magnet, and the other methods have spin only where it found one. Wavenumbers are with the slab held still, so by the reduced mass the stretch of a bond to one of its atoms is too low, by up to about half where that atom is much the lighter. Reactants and products are each at their lowest found, and apart, from runs that aren't among those timed here. For a metal complex that any cycle doses, a whole silane, H2, O2, O3 and N2O, that is only among the forms in which it lands from the gas. Free molecules and solids were relaxed in rev-vdW-DF2 too, in cells and meshes of their own, and each method has one cutoff for them and the slab. Atoms count as bonded within 1.22 times the sum of their covalent radii plus 0.1 Å, and hollows of different stacking aren't told apart.", "search": "The learned potential PET-MAD began 18 scans and 40 guesses with the bonds half made, and refined the lowest, which it also tried at 24 other places. Another learned potential climbed from 32 copies of the lowest tops. DFT tried 4 of the lowest paths, and a lower one may exist. Moves between sites and conformers are taken to be faster than the step. One calculator jumped between all these structures, which is the likely cause of any warning on its trajectory's energy.", "known_errors": ["Against 15 barriers of small molecules on Ru, Rh, Ir and NiAl, derived from measurements (three are those of functionals that match molecular beams, one of them RPBE), the mean absolute error was 0.41 eV (46% of the mean size) in rev-vdW-DF2, 0.50 (55%) in r²SCAN+rVV10, 0.35 (39%) in optB88-vdW and 0.16 (18%) in RPBE. On average rev-vdW-DF2 put the 7 from the gas 0.56 eV (77%) too low, the 5 splittings on the surface 0.29 eV (31%) too low and the 3 recombinations 0.28 eV (22%) too high. In rev-vdW-DF2, 29 differences between them of over 0.2 eV (0.87 on average) were 58% off, and 86% had the right sign. So rev-vdW-DF2 missed our pass mark (0.2 eV and 25%, with differences under 50% off and 85% right in sign). RPBE met it. Trends between faces are barely tested. No measured case had a halogen, a precursor or a large ligand, or was on Mo or a silicide.", "In all 26 whole reactions that were checked against tabulated enthalpies (of metal halides, carbonyls and RuO₄), all four methods put the way from the gaseous precursor to the film too far uphill, by a mean 1.6 to 1.9 eV a molecule (47% to 57% of the mean size). Their spread doesn't show this error, and how it's shared among the steps is unknown.", "A random 162 steps were searched again on PET-MAD alone, about three times as hard and from another seed. In rev-vdW-DF2 its top was over 0.1 eV lower (about 14% of a typical barrier) in 24, and that much higher in 11. Only 10 of the lower ones were converged saddles that lead to the products, and those were at most 0.5 eV lower.", "As a test of the program alone, VASP made r²SCAN+rVV10 single points on the same structures for 1099 steps of smaller fragments without spin. Its barriers differed from our DFT code's by a mean 0.004 eV (0.6% of their mean size), and by at most 0.03."], "outcome": "The top is a saddle that was converged on DFT's forces, with a negative curvature along its mode. DFT relaxations from its two sides gave the structures before and after it. Those could stop at 0.05 eV/Å, so either may be a shelf and no true minimum.", "top_above_the_reactants_eV": {"rev-vdW-DF2": 0.42, "r²SCAN+rVV10": 0.45, "optB88-vdW": 0.4, "RPBE": 0.38, "range": "0.07 eV, 17% of their mean size (0.05 eV without RPBE)"}, "top_above_the_free_molecule_eV": {"rev-vdW-DF2": -5.86, "r²SCAN+rVV10": -6.55, "optB88-vdW": -5.74, "RPBE": -3.64, "range": "2.91 eV, 53% of their mean size (0.81 eV without RPBE)", "signs": "agree"}, "reaction_energy_eV": {"rev-vdW-DF2": -0.27, "r²SCAN+rVV10": -0.24, "optB88-vdW": -0.32, "RPBE": -0.33, "range": "0.09 eV, 31% of their mean size (0.08 eV without RPBE)", "signs": "agree"}, "rates": {"about": "By transition-state theory, at kT/h over the highest in free energy of the top and the two sides, with no tunnelling, diffusion or count of equivalent paths. Where two fragments meet, a constant is per site, and is to be multiplied by both coverages. The adsorbate's atoms vibrate harmonically on a rigid slab, with imaginary modes and those under 50 cm⁻¹ raised to that, which understates the entropy of what is loosely bound.", "°C": [200, 300, 400], "forward": {"rev-vdW-DF2_zero_point_change_to_the_top_eV": -0.02, "rev-vdW-DF2_prefactor_over_the_top_at_300_°C_per_s": "5.2e+12", "log10_rate_constant_per_s": {"rev-vdW-DF2": [8.5, 9.2, 9.8], "r²SCAN+rVV10": [8.2, 9.0, 9.6], "optB88-vdW": [8.7, 9.4, 10.0], "RPBE": [8.9, 9.6, 10.1], "range": [0.7, 0.6, 0.5], "range_without_RPBE": [0.5, 0.4, 0.4]}}, "backward": {"rev-vdW-DF2_zero_point_change_to_the_top_eV": -0.01, "rev-vdW-DF2_prefactor_over_the_top_at_300_°C_per_s": "2.9e+12", "log10_rate_constant_per_s": {"rev-vdW-DF2": [5.3, 6.5, 7.4], "r²SCAN+rVV10": [5.3, 6.6, 7.5], "optB88-vdW": [4.9, 6.3, 7.2], "RPBE": [5.1, 6.4, 7.3], "range": [0.4, 0.3, 0.3], "range_without_RPBE": [0.4, 0.3, 0.3]}}, "from_the_gas": {"about": "Of an ideal gas that is trapped at every collision, and then either leaves or takes this step, on 15 sites a nm².", "collisions_per_site_and_s_at_10_Pa": [4100.0, 3800.0, 3500.0], "log10_chance_per_collision": {"rev-vdW-DF2": [0.0, 0.0, 0.0], "r²SCAN+rVV10": [0.0, 0.0, 0.0], "optB88-vdW": [0.0, 0.0, 0.0], "RPBE": [0.0, 0.0, 0.0], "range": [0.0, 0.0, 0.0], "range_without_RPBE": [0.0, 0.0, 0.0]}}}, "in_rev-vdW-DF2": {"apart": {"MoO2I2*": "Mo to 4 Mo; I to 4 Mo (×2); O to 3 Mo (×2)", "MoOI2*": "Mo to 4 Mo; I to 3 Mo (×2); O to 3 Mo", "O*": "O to 3 Mo"}, "along_the_path": {"before": {"eV_against_the_top_on_the_structures_mesh": -0.1, "parting_Mo1–O5_Å": 2.21, "bonded": "Mo to 4 Mo; I to 3 Mo; I to 2 Mo; O to 3 Mo (×2)"}, "top": {"eV_against_the_top_on_the_structures_mesh": 0.0, "parting_Mo1–O5_Å": 2.69, "bonded": "Mo to 4 Mo; I to 3 Mo (×2); O to 3 Mo (×2)"}, "after": {"eV_against_the_top_on_the_structures_mesh": -0.59, "parting_Mo1–O5_Å": 3.46, "bonded": "Mo to 4 Mo; I to 2 Mo; I to 3 Mo; O to 3 Mo (×2)"}}, "at_the_top": {"bonds_to_the_slab_Å": {"Mo1–Mo(s)": [2.4, 2.59, 2.65, 3.36], "I2–Mo(s)": [2.87, 2.94, 3.15], "I3–Mo(s)": [2.91, 2.96, 3.02], "O4–Mo(s)": [2.11, 2.12, 2.21], "O5–Mo(s)": [2.07, 2.1, 2.13]}, "own_bonds_Å": {"Mo1–I2": 2.97, "Mo1–I3": 2.86, "Mo1–O4": 2.15}, "bader_charge_e": -2.39, "bader_charges_e": {"Mo1": 0.6, "I2": -0.4, "I3": -0.38, "O4": -1.1, "O5": -1.1}, "work_function_eV": {"clean": 4.84, "with_it": 4.23}, "d_band_centre_of_the_bonded_atoms_when_clean_eV": -0.21, "largest_move_of_a_slab_atom_Å": 0.13, "wavenumbers_cm-1": "40i 45 55 71 91 103 134 149 205 233 316 334 340 435 449", "structure_Å": "Mo1 0.00 0.00 1.89; I2 -0.49 -2.87 2.49; I3 2.79 0.15 2.50; O4 0.13 2.09 1.45; O5 -2.62 0.32 1.36; Mo(s) -0.29 -1.40 -0.04; Mo(s) -1.30 1.33 0.08; Mo(s) 2.44 -1.35 0.02; Mo(s) 1.49 1.25 0.08; Mo(s) -2.17 -3.83 0.01; Mo(s) 0.61 -3.94 0.07; Mo(s) 4.21 1.21 0.06; Mo(s) 0.52 3.80 0.09; Mo(s) -3.04 -1.26 0.10; Mo(s) -4.00 1.30 0.07"}}, "doubts": ["Some of these results are doubtful; see the notes after them."], "notes_on_the_results": {"doubts": ["On PET-MAD the molecule broke as it landed in 109 of 112 tries, so it probably also has a faster way to split than this one."]}, "run_times": ["a search for a fragment's poses with the learned potential PET-MAD (69 atoms): 658 s on 16 vCPUs (AMD EPYC).", "a search for a step's saddles with the learned potential PET-MAD (69 atoms): 846 s on 16 vCPUs (AMD EPYC).", "rev-vdW-DF2 search for a saddle and its ends in our DFT code, with the learned potential PET-MAD choosing the steps, 2 runs (69 atoms): 804 to 4,483 s each on 16 vCPUs (AMD EPYC).", "rev-vdW-DF2 relaxation of a slab in our DFT code (64 atoms): 29 s on 16 vCPUs (AMD EPYC).", "rev-vdW-DF2 single point on a slab in our DFT code, with a search for lower electronic states, 3 runs (64 to 69 atoms): 19 to 453 s each on 16 vCPUs (AMD EPYC).", "r²SCAN+rVV10 single point on a slab in our DFT code, with a search for lower electronic states, 2 runs (64 to 69 atoms): 123 to 184 s each on 16 vCPUs (AMD EPYC).", "optB88-vdW single point on a slab in our DFT code, with a search for lower electronic states, 2 runs (64 to 69 atoms): 37 to 44 s each on 16 vCPUs (AMD EPYC).", "RPBE single point on a slab in our DFT code, with a search for lower electronic states, 2 runs (64 to 69 atoms): 32 to 74 s each on 16 vCPUs (AMD EPYC).", "searches for saddles and their ends with a learned potential, and not DFT (69 atoms): 14 s on one shared H100.", "rev-vdW-DF2 force constants of an adsorbate by finite differences in our DFT code (69 atoms): 496 s on 16 vCPUs (AMD EPYC)."]}